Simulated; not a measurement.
{"formula": "Zn2Si2As3P", "space_group": "C2", "property": "point defect", "of": {"defect": "Eu on Zn's site"}, "method": {"name": "r²SCAN supercell at one k-point, searched from several starting structures in PBEsol, corrected for its size, and set against HSE06's band edges", "program": "VASP 6.6.1, with our DFT code for the band edges and the permittivity, and pydefect 0.10.1 for the correction", "known_error": "Levels of a 4f shell weren't checked against measurement, but in r²SCAN Eu's lay 1.1 and 2.9 eV nearer the valence band, in two crystals, than an empirical model of spectra puts them; formation energies were 0.5 eV off for Schottky and Frenkel pairs, nearly all in halides, and a like calculation of neutral oxygen vacancies was 0.8 eV off."}, "notes": ["Charges from +3 to −3 were calculated, in a supercell of 48 atoms whose images lie 10.3 Å apart. There, at one mean-value k-point, away from Γ, VASP relaxed 26 defect structures with PBEsol, and then, with r²SCAN, the best at each charge that the defect held. A relaxation stops, often at its first step in the second functional, once it is predicted to gain under 4 meV more in the first or 8 meV in the second, and that gain is counted. One that runs out of steps may have up to 50 meV left. The size correction (after Kumagai and Oba) uses a static permittivity of 12.2 to 12.3 by axis.", "Each charge's spin was set by Hund's rule. Only the nearest neighbours are listed, so longer bonds may be left out.", "The remaining notes are on the crystal's structure and ground state.", "The gap in r²SCAN is typically 20 to 30% too narrow, by our tests."], "caution": "Some of these results are doubtful; see the notes after them.", "values": {"host_band_gap_eV": 1.79, "stable_charges": [1, 0], "transition_levels": [{"charges": "+1/0", "above_valence_band_eV": 0.47, "below_conduction_band_eV": 1.32}], "formation_energy_with_fermi_level_at_valence_band_top_eV": {"+1": 1.8, "0": 2.27, "-1": 4.14, "-2": 6.18}, "formation_energy_with_fermi_level_in_mid_gap_eV": 2.27, "growth_for_these_energies": {"favours_the_defect": "most", "chemical_potentials_from_elements_at_0_K_eV": {"Eu": -2.79, "Zn": -0.78}, "in_equilibrium_with": ["solid ZnSiP₂ from the Materials Project", "solid SiAs₂ from the Materials Project", "solid Eu₃Si₂As₄ from the Materials Project"]}, "unpaired_electrons": {"+1": 6, "0": 7}, "capture_of_a_carrier": {"charge_before": 1, "captures": "electron", "zero_phonon_line_eV": 1.32, "relaxation_energy_eV": 0.14, "mean_phonon_energy_meV": 26, "huang_rhys_factor": null, "classical_barrier_to_nonradiative_capture_eV": 2.39, "emission_peak_if_radiative_eV": 1.18, "emission_width_at_300_K_eV": 0.21}}, "structure": {"cell": {"a": 12.112, "b": 5.557, "c": 5.537, "beta": 116.85}, "sites": [["Zn", "4c", 0.1212, 0, 0.8621], ["Si", "4c", 0.1232, 0.514, 0.3786], ["As", "2a", 0, 0.2726, 0], ["As", "4c", 0.2499, 0.7599, 0.2611], ["P", "2b", 0, 0.74, 0.5]], "relaxed_in": "r²SCAN", "starting_structure": "a calculated one from the Materials Project"}, "ground_state": {"method": "r²SCAN", "program": "our DFT code", "energy_above_hull_meV_per_atom": 4, "magnetic_order": "none"}, "notes_on_the_results": {"notes": ["Aligned by the mean electrostatic potential, HSE06's valence-band top lies 0.24 eV below r²SCAN's, and its conduction-band bottom 0.12 eV above r²SCAN's, whose gap is 1.43 eV with the supercell's settings. Unless it is said below, a deep level stays put while those edges move, so its depth changes by that edge's shift.", "No negative state was found to be stable in the gap (though the crossing (0/−1) lies only 0.08 eV inside the conduction band).", "At a charge of +1, with six unpaired electrons and 94% of the atoms' spin on one Eu, it has 1 P at 2.68 Å and 3 As at 2.74 to 2.97 Å, where Zn had 1 P at 2.37 Å and 3 As at 2.45 Å, and lies 0.8 Å off the site. At a charge of 0, with seven unpaired electrons and 99% of the atoms' spin on one Eu, it has 1 P at 2.72 Å, 3 As at 2.83 to 3.02 Å and 1 Si at 3.25 Å, where Zn had 1 P at 2.37 Å and 3 As at 2.45 Å, and lies 0.8 Å off the site, and one As atom has moved 0.9 Å away from the defect's site.", "These energies put the crystal 4 meV per atom above its competing phases of other formulas, which is within the functional's error, so it is taken as level with them, which narrows the chemical potentials' range or fixes them.", "At a charge of +1 the defect can capture an electron from the conduction-band bottom, which frees 1.32 eV. The atoms then move, by 5.8 amu^½ Å in mass-weighted distance, and give 0.14 eV to phonons, so the emission peaks at 1.18 eV. Of that relaxation, 0.02 eV is the correction for the cell's size, mostly for the ions' polarisation beyond it. The motion and its forces are only those within the cell. By the forces that set off that motion, the phonons' mean energy is 26 meV, and so the Huang–Rhys factor is 5.7. That makes the band 0.14 eV wide at half its height in the cold, and 0.21 eV at 300 K. The two states' parabolas cross 2.4 eV up, which is the classical barrier to capture without light. Any error in HSE06's gap passes into these energies. Stiff modes rule the phonons' mean energy, and far softer ones the atoms' motion, so that Huang–Rhys factor can't be trusted. This isn't the light of a transition within Eu's own d or f shells, which wasn't calculated. In our tests in GaN, this method's emission peaks were 0.15 to 0.9 eV too low.", "At a charge of +1 at least one starting structure didn't settle, or rearranged the whole cell, and is left out. Where Eu has a partly filled d or f shell, its levels are less sure, since r²SCAN misplaces such a shell. Spin–orbit coupling is left out, though it is strong in the f shell of Eu.", "With the Fermi level at the valence-band top, the formation energy is 6.64 eV at a charge of +3. By these runs that charge is never stable, and in a larger cell the defect may not keep it."]}, "run_times": {"this_property": ["Our DFT code, r²SCAN single point (8 atoms, 60 k-points): 9 s on 4 vCPUs (AMD EPYC).", "Our DFT code, HSE06 single point with band energies (8 atoms, 5×5×5 k-mesh, bands at 3 k-points): 1.8 min on 16 vCPUs (AMD EPYC).", "Our DFT code, r²SCAN single point with band energies (8 atoms, 135 k-points, bands at 4 k-points): 13 s on 4 vCPUs (AMD EPYC).", "Our DFT code, r²SCAN DFPT Γ-point phonons, permittivity and Born charges with their ground state (8 atoms, 128 k-points, 9×9×9 k-mesh for the density and further k-points of its own for the field's response): 88 s on 16 vCPUs (AMD EPYC).", "pydefect, finite-size charge corrections, 30 runs: 1 to 3 s each on 4 vCPUs, summing to 70 s.", "Its runs, timed or not, include those on the perfect crystal, and any on an element, but not those behind its hull of competing phases."]}}